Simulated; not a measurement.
{"material": "amorphous SiO₂/largely crystalline HfO₂ with an oxide layer of 75% La and 25% Tc", "family": "dipole layers between amorphous silica and largely crystalline hafnia", "design": {"dopant": "La", "codopant": "Tc", "share": 25}, "added_cations_1e14_per_cm2": {"La": 5.44, "Tc": 1.81}, "method": "Learned potentials made this structure. NEP89 quenched the two films, and PET-MAD relaxed them, and then, with every mass set to 25 u, melted the middle of the stack at 5000 K, held it at 3200 K for 4.5 ps, cooled it to 1400 K in 9 ps and then to 100 K, and relaxed it. r²SCAN at 500 eV (PAW, Γ point, dipole correction) then relaxed it for up to 12 steps, towards 0.12 eV/Å. Atoms tagged 0 stayed where the potentials put them, and those tagged 2 moved as one body. The undoped stacks' and crystalline oxides' values were calculated beforehand in the DFT code, with the same PAW files. A threshold shift is the vacuum step of a blank, which is the same stack with a layer of HfO₂, less this stack's. In trials with Tc alone, no chain of bonds joined the silica to the hafnia in 8 of 11 cells. The shift of such a cell is that of two separate faces with the oxide between them, and not of a bonded gate stack.", "check_against_measurements": "This method missed its check: for six elements, differences between mean shifts were 0.32 V off, where 0.25 was allowed and predicting no change gives 0.44. That supports a large change's direction, and not its size. The other quantities are unchecked. No measured shift was compared for Tc.", "limits": "There is no silicon channel, gate metal or fixed charge, and the layer was put at the interface by hand. The potentials have no explicit long-range electrostatics. PET-MAD's energies favour large dipoles more than r²SCAN's do, so it probably exaggerates differences between layers. The slab's free faces can set its gap. The melt's height is fixed by an assumed volume for each oxide, which the added thickness mostly repeats.", "note": "This is one small glass. Its step scatters from glass to glass by 0.6 to 1.2 V, depending on the layer, so only the mean of many is a prediction. A state's shares are as the DFT code divides it among the atoms, and another division would give other shares.", "zero_of_the_shifts": "The blank only adds HfO₂ to HfO₂, which should shift nothing, yet its vacuum step lies 0.26 ± 0.05 V from that of the stack with no layer, for an unknown cause. So the zero of these shifts is unsure by about that much, and those from the blank were mostly more negative than the measured ones.", "threshold_shift_of_all_cells_V": {"mean": -0.511, "standard_error": 0.071, "cells": 113, "mean_from_the_stack_with_no_layer": -0.247}, "r2SCAN": {"vacuum_step_hafnia_less_silica_eV": -2.433, "slab_gap_eV": 1.38, "highest_filled_state_shares": {"O": 0.93, "Si": 0.01, "Hf": 0.02, "La": 0.04, "Tc": 0.0}, "lowest_empty_state_shares": {"O": 0.5, "Si": 0.0, "Hf": 0.02, "La": 0.01, "Tc": 0.48}, "threshold_shift_V": 0.434, "largest_force_left_eV_per_angstrom": 0.115, "dopants": {"La": {"effective_coordination_number": 4.75, "oxygen_bond_angstrom": 2.375, "share_of_its_oxygens_on_Si": 0.29, "share_of_its_oxygens_on_Hf": 0.5}, "Tc": {"effective_coordination_number": 3.96, "oxygen_bond_angstrom": 1.711, "share_of_its_oxygens_on_Si": 0.0, "share_of_its_oxygens_on_Hf": 0.25}}, "Si_O_Si_bridges": 44, "oxygens_on_one_Si": 8, "O_O_bonds": 0}, "HSE06_on_that_structure": {"vacuum_step_hafnia_less_silica_eV": -2.605, "slab_gap_eV": 2.289}, "structure_from_the_learned_potentials": {"cell_angstrom": [10.5, 10.5, 30.0], "elements": "O O O O Si O O Si O O O Si O O Si O O Si O O O O O O O O O O Si O Si O Si O O Si O Si O O O O Si O Si O O Si O O Si Si Si O O Si O O O O O Si Si O Si Si O Si Si Si O O O O O O O O O O O Hf Hf O Hf Hf O O O O O O O O O O O O O Hf O Hf O Hf O O O Hf O O O O Hf O O O O O Hf O Hf O Hf Hf Hf Hf Hf Hf Hf Hf O O O Hf Hf O O Hf O O O Hf O Hf La La La O Tc O O O O O La O La O O O Tc O O O O O La O", "tags": "101111010100111100110011010010011000100010010101010101110000000101001001112111112221212111222121222222121211122211112212112111112122122222221112111111111111111111111111", "positions_angstrom": [[1.016, 2.029, 9.681], [8.316, 8.392, 5.338], [5.912, 3.843, 11.03], [1.117, 0.017, 12.376], [0.622, 0.209, 13.937], [10.473, 5.784, 12.44], [6.318, 6.711, 5.159], [4.414, 3.632, 10.364], [1.421, 1.264, 5.413], [6.464, 0.715, 10.174], [6.534, 1.057, 5.838], [5.37, 5.598, 5.851], [4.182, 9.857, 10.167], [4.269, 4.839, 9.28], [8.559, 8.646, 11.326], [10.459, 2.823, 11.954], [9.181, 1.003, 5.479], [1.27, 0.757, 8.71], [7.856, 9.918, 12.054], [9.088, 1.111, 10.446], [0.269, 9.429, 5.614], [5.67, 9.144, 5.646], [8.122, 7.22, 11.963], [3.462, 7.443, 9.089], [2.613, 5.385, 7.454], [8.166, 4.621, 11.933], [7.86, 4.992, 8.015], [8.038, 2.604, 7.196], [6.97, 3.585, 12.234], [3.978, 0.631, 5.614], [2.709, 4.539, 6.07], [9.312, 6.082, 10.028], [3.736, 8.299, 10.48], [3.137, 3.019, 6.367], [5.168, 0.045, 7.911], [8.206, 8.943, 8.238], [1.214, 9.973, 9.671], [0.126, 0.5, 5.997], [1.202, 4.577, 5.478], [2.591, 0.856, 7.783], [3.441, 3.984, 11.606], [9.595, 8.329, 7.66], [6.825, 8.054, 5.921], [4.765, 7.485, 11.396], [2.78, 1.459, 6.282], [4.36, 2.097, 9.708], [8.992, 4.563, 5.676], [9.103, 5.91, 11.648], [10.44, 6.802, 5.685], [8.645, 7.232, 17.143], [10.389, 5.257, 6.158], [1.082, 9.406, 11.199], [3.793, 6.082, 8.295], [9.624, 0.781, 14.12], [9.384, 3.539, 9.61], [7.692, 0.809, 11.214], [3.939, 5.173, 5.182], [8.042, 10.459, 7.673], [7.034, 8.044, 7.55], [0.086, 0.824, 7.609], [4.993, 6.322, 7.252], [9.786, 8.22, 6.044], [7.77, 4.099, 6.666], [8.06, 8.812, 9.802], [9.235, 4.966, 8.885], [5.006, 0.577, 9.463], [6.305, 4.276, 6.007], [5.329, 0.082, 6.288], [10.123, 2.389, 10.468], [7.97, 1.132, 6.561], [10.423, 5.112, 7.793], [2.323, 8.374, 11.31], [6.912, 0.285, 20.378], [10.164, 3.648, 21.142], [5.703, 7.102, 24.786], [2.293, 0.617, 17.514], [4.463, 0.141, 21.206], [4.486, 3.602, 21.145], [10.008, 8.784, 18.938], [4.485, 8.986, 19.184], [8.466, 1.85, 23.024], [1.746, 8.847, 24.413], [4.332, 0.098, 23.313], [6.969, 3.358, 20.365], [9.579, 3.6, 23.313], [5.922, 5.163, 20.632], [5.744, 5.345, 22.83], [9.759, 7.11, 21.127], [4.825, 7.084, 21.065], [3.479, 5.74, 14.5], [8.145, 7.096, 24.839], [2.893, 0.098, 24.837], [3.216, 5.348, 23.025], [2.284, 5.112, 19.708], [0.452, 7.1, 24.785], [2.091, 8.849, 19.074], [5.703, 3.598, 24.788], [0.495, 8.846, 22.828], [2.893, 3.598, 24.841], [1.745, 5.348, 24.413], [8.144, 0.097, 24.837], [6.998, 8.847, 24.414], [6.248, 0.288, 14.629], [1.746, 1.846, 24.413], [7.322, 8.383, 19.654], [0.494, 5.348, 22.826], [9.808, 10.481, 21.233], [3.305, 7.091, 19.455], [1.838, 7.199, 20.907], [3.216, 1.849, 23.024], [8.468, 8.847, 23.024], [8.465, 5.349, 23.023], [2.526, 5.355, 16.113], [7.431, 2.02, 12.288], [10.189, 2.336, 16.666], [3.006, 3.668, 17.18], [8.144, 3.599, 24.84], [5.744, 1.84, 22.831], [8.806, 7.118, 19.295], [0.493, 1.839, 22.829], [3.486, 3.588, 19.165], [6.701, 9.246, 16.835], [6.996, 1.846, 24.415], [5.784, 9.029, 20.678], [3.136, 0.208, 19.349], [0.614, 5.45, 20.696], [0.402, 1.713, 20.729], [1.542, 2.234, 16.327], [4.33, 3.599, 23.317], [5.767, 1.838, 20.734], [2.893, 7.098, 24.838], [5.744, 8.846, 22.83], [0.65, 6.523, 15.996], [9.582, 0.099, 23.312], [6.996, 5.348, 24.415], [3.216, 8.848, 23.023], [0.453, 3.6, 24.783], [4.331, 7.1, 23.314], [5.703, 0.099, 24.786], [0.452, 0.098, 24.785], [7.456, 5.675, 19.518], [0.661, 8.913, 20.642], [1.779, 0.109, 20.818], [9.582, 7.099, 23.311], [1.761, 8.908, 16.696], [5.141, 5.97, 12.956], [1.479, 4.132, 12.848], [10.116, 5.538, 18.957], [5.763, 9.356, 15.413], [9.622, 1.707, 19.26], [4.093, 9.407, 15.804], [2.027, 2.321, 19.674], [6.034, 7.971, 14.436], [2.911, 6.853, 17.452], [8.619, 3.572, 18.532], [0.774, 9.338, 14.787], [8.258, 2.17, 15.085], [1.678, 1.305, 14.598], [8.839, 4.678, 16.02], [6.402, 3.992, 13.677], [9.386, 6.312, 15.858], [4.704, 5.32, 19.08], [4.578, 1.783, 19.095], [8.8, 6.979, 14.456], [10.165, 8.653, 11.357], [1.36, 4.006, 15.218], [8.297, 10.488, 18.554], [7.592, 1.856, 17.26]]}, "structure_after_r2SCAN": {"cell_angstrom": [10.5, 10.5, 30.0], "elements": "O O O O Si O O Si O O O Si O O Si O O Si O O O O O O O O O O Si O Si O Si O O Si O Si O O O O Si O Si O O Si O O Si Si Si O O Si O O O O O Si Si O Si Si O Si Si Si O O O O O O O O O O O Hf Hf O Hf Hf O O O O O O O O O O O O O Hf O Hf O Hf O O O Hf O O O O Hf O O O O O Hf O Hf O Hf Hf Hf Hf Hf Hf Hf Hf O O O Hf Hf O O Hf O O O Hf O Hf La La La O Tc O O O O O La O La O O O Tc O O O O O La O", "tags": "101111010100111100110011010010011000100010010101010101110000000101001001112111112221212111222121222222121211122211112212112111112122122222221112111111111111111111111111", "positions_angstrom": [[1.037, 2.042, 9.666], [8.316, 8.392, 5.338], [6.057, 3.884, 10.878], [1.088, 0.075, 12.318], [0.56, 0.35, 13.854], [10.516, 5.835, 12.466], [6.318, 6.711, 5.159], [4.513, 3.65, 10.332], [1.421, 1.264, 5.413], [6.492, 0.679, 10.156], [6.534, 1.057, 5.838], [5.37, 5.598, 5.851], [4.162, 9.897, 10.154], [4.276, 4.848, 9.27], [8.578, 8.637, 11.318], [10.504, 2.869, 11.911], [9.181, 1.003, 5.479], [1.27, 0.757, 8.71], [7.89, 9.916, 12.042], [9.14, 1.089, 10.427], [0.269, 9.429, 5.614], [5.67, 9.144, 5.646], [8.128, 7.205, 11.947], [3.439, 7.446, 9.084], [2.613, 5.385, 7.454], [8.247, 4.624, 11.99], [7.86, 4.992, 8.015], [8.038, 2.604, 7.196], [7.024, 3.589, 12.137], [3.978, 0.631, 5.614], [2.709, 4.539, 6.07], [9.34, 6.069, 10.038], [3.732, 8.336, 10.446], [3.137, 3.019, 6.367], [5.168, 0.045, 7.911], [8.206, 8.943, 8.238], [1.203, 9.968, 9.658], [0.126, 0.5, 5.997], [1.202, 4.577, 5.478], [2.591, 0.856, 7.783], [3.636, 4.02, 11.642], [9.595, 8.329, 7.66], [6.825, 8.054, 5.921], [4.804, 7.551, 11.336], [2.78, 1.459, 6.282], [4.412, 2.113, 9.71], [8.992, 4.563, 5.676], [9.154, 5.921, 11.656], [10.44, 6.802, 5.685], [8.684, 7.5, 16.955], [10.389, 5.257, 6.158], [1.08, 9.418, 11.185], [3.793, 6.082, 8.295], [9.567, 0.914, 14.026], [9.364, 3.529, 9.599], [7.734, 0.791, 11.174], [3.939, 5.173, 5.182], [8.042, 10.459, 7.673], [7.034, 8.044, 7.55], [0.086, 0.824, 7.609], [4.993, 6.322, 7.252], [9.786, 8.22, 6.044], [7.77, 4.099, 6.666], [8.075, 8.797, 9.802], [9.235, 4.966, 8.885], [5.028, 0.586, 9.452], [6.305, 4.276, 6.007], [5.329, 0.082, 6.288], [10.139, 2.394, 10.44], [7.97, 1.132, 6.561], [10.423, 5.112, 7.793], [2.341, 8.412, 11.317], [6.89, 0.538, 20.178], [10.152, 3.908, 20.959], [5.701, 7.36, 24.607], [2.318, 0.863, 17.35], [4.451, 0.399, 21.03], [4.476, 3.854, 20.977], [9.976, 9.049, 18.784], [4.483, 9.257, 18.992], [8.463, 2.109, 22.844], [1.743, 9.106, 24.233], [4.33, 0.357, 23.134], [6.954, 3.616, 20.179], [9.577, 3.859, 23.134], [5.913, 5.418, 20.45], [5.742, 5.604, 22.651], [9.734, 7.362, 20.951], [4.806, 7.342, 20.879], [3.588, 5.884, 14.397], [8.143, 7.355, 24.659], [2.891, 0.357, 24.658], [3.214, 5.607, 22.845], [2.269, 5.363, 19.54], [0.45, 7.359, 24.605], [2.086, 9.09, 18.896], [5.701, 3.856, 24.608], [0.493, 9.105, 22.648], [2.891, 3.856, 24.661], [1.743, 5.606, 24.233], [8.142, 0.356, 24.657], [6.995, 9.106, 24.234], [6.391, 0.441, 14.342], [1.743, 2.105, 24.233], [7.295, 8.637, 19.443], [0.491, 5.607, 22.647], [9.797, 10.738, 21.058], [3.287, 7.336, 19.292], [1.817, 7.451, 20.737], [3.214, 2.108, 22.844], [8.465, 9.106, 22.844], [8.463, 5.608, 22.843], [2.583, 5.552, 15.972], [7.479, 2.034, 12.208], [10.177, 2.618, 16.522], [3.009, 3.874, 17.038], [8.142, 3.858, 24.661], [5.741, 2.099, 22.651], [8.796, 7.383, 19.127], [0.491, 2.098, 22.649], [3.474, 3.83, 19.011], [6.756, 9.47, 16.617], [6.994, 2.105, 24.235], [5.775, 9.288, 20.483], [3.129, 0.465, 19.197], [0.597, 5.706, 20.514], [0.378, 1.971, 20.549], [1.524, 2.468, 16.187], [4.328, 3.858, 23.137], [5.763, 2.095, 20.555], [2.891, 7.356, 24.658], [5.742, 9.105, 22.651], [0.719, 6.749, 15.888], [9.58, 0.358, 23.132], [6.994, 5.607, 24.235], [3.214, 9.107, 22.844], [0.451, 3.859, 24.603], [4.329, 7.359, 23.134], [5.701, 0.358, 24.607], [0.45, 0.357, 24.605], [7.448, 5.944, 19.351], [0.646, 9.17, 20.461], [1.761, 0.361, 20.646], [9.58, 7.358, 23.132], [1.988, 9.168, 16.47], [5.257, 6.032, 12.843], [1.573, 4.16, 12.737], [10.115, 5.815, 18.767], [5.876, 9.541, 15.154], [9.607, 1.958, 19.079], [4.193, 9.661, 15.485], [2.01, 2.569, 19.513], [6.134, 8.104, 14.25], [2.966, 7.072, 17.289], [8.618, 3.834, 18.344], [0.704, 9.495, 14.737], [8.232, 2.401, 14.921], [1.613, 1.476, 14.483], [8.866, 5.013, 15.75], [6.409, 3.948, 13.58], [9.474, 6.625, 15.686], [4.703, 5.549, 18.908], [4.565, 2.037, 18.929], [9.014, 7.392, 14.299], [10.184, 8.631, 11.366], [1.388, 4.231, 15.08], [8.285, 10.742, 18.342], [7.55, 2.143, 17.097]]}, "run_times": ["melt and quench of 2 cells with the learned potential PET-MAD, 64 runs (168 atoms): 2,134 to 11,784 s each on 4 vCPUs (AMD EPYC, Intel Xeon).", "r²SCAN relaxation, 128 runs (168 atoms): 155 to 1,141 s each on 16 vCPUs (AMD EPYC, Intel Xeon).", "HSE06 single point, 4 runs (168 atoms): 984 to 2,833 s each on 16 vCPUs (AMD EPYC, Intel Xeon)."]}